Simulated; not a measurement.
{"series": "Core levels after adsorption of oxidants on bare monoclinic ZrO₂(-111)", "what_changes": "the oxidant", "about": "These values are gathered from the members' own records, and the series may have further members that aren't given here. A pair of members is compared in the methods that have both. The methods disagree on it if two put it in opposite orders, each by more than any stated margin, and it's otherwise too close to tell if one is within that margin. Signs are counted likewise. A percentage is null where the mean size is within the margin. Agreement between methods doesn't show that they're right.", "quantities": [{"quantity": "O 1s binding energy from the clean face's vacuum level, in eV", "methods_and_checks": ["Plane-wave PAW DFT in VASP 6.6.1, as the difference of total energies with and without a core hole, corrected on a surface for the hole's periodic images. Each functional takes the same structure, which r²SCAN+rVV10 in our DFT code relaxed, mostly from a learned potential's proposal. Each element's binding energies are tied to one measured line, so the functionals' agreement on their size shows little, and it's their changes between members that test them. The runs have a frozen core, and on our test molecules r²SCAN's 2p shifts of Al, Si, P and S were on average 6 to 7% larger than all-electron PySCF's, by up to 0.6 eV, and some metals' were off by as large a share or more. A small shift whose initial- and final-state parts nearly cancel can be off by a larger one. A member with unlike atoms of an element gives the sort that its note names. Unless the quantity names an element, that atom can be of another element from one member to the next, as the one that binds comes first. Outside metals each face has its own zero, its vacuum level, so a change of binding energy between faces includes that of their potentials, and spectra wouldn't show it as it stands. Members can differ in their site and coverage, and their own records have the known errors."], "members": [{"member": "H2O", "note": "1s of O in H2O, bonded to 2 H, and to Zr of the surface; its sort is unchecked against measurements", "r²SCAN": 538.2, "HSE06": 538.21, "PBEsol": 538.16}, {"member": "H2O2", "note": "1s of O in H2O2, bonded to H and O, and to Zr of the surface; its own record has a doubt; its sort is unchecked against measurements. Its energy was slow to settle, probably as electrons drifted into a level that the hole pulls down, so every functional's value may include some or all of that transfer.", "r²SCAN": 538.5, "HSE06": 538.56, "PBEsol": 538.56}, {"member": "O3", "note": "1s of O in O3, bonded to O, and to 2 Zr of the surface; its own record has a doubt; its sort is unchecked against measurements. Its energy was slow to settle, probably as electrons drifted into a level that the hole pulls down, so every functional's value may include some or all of that transfer.", "r²SCAN": 536.95, "HSE06": 537.12, "PBEsol": 537.0}, {"member": "N2O", "note": "1s of O in N2O, bonded to N, and to Zr of the surface; its own record has a doubt; its sort is unchecked against measurements. Its energy was slow to settle, probably as electrons drifted into a level that the hole pulls down, so every functional's value may include some or all of that transfer.", "HSE06": 540.96, "PBEsol": 540.89}, {"member": "CO2", "note": "1s of O in CO2, bonded to C, and to Zr of the surface; its sort is unchecked against measurements", "r²SCAN": 536.45, "HSE06": 536.47, "PBEsol": 536.52}]}, {"quantity": "shift of the named atom's line from the free molecule's, in eV", "methods_and_checks": ["Plane-wave PAW DFT in VASP 6.6.1, as the difference of total energies with and without a core hole, corrected on a surface for the hole's periodic images. Each functional takes the same structure, which r²SCAN+rVV10 in our DFT code relaxed, mostly from a learned potential's proposal. Each element's binding energies are tied to one measured line, so the functionals' agreement on their size shows little, and it's their changes between members that test them. The runs have a frozen core, and on our test molecules r²SCAN's 2p shifts of Al, Si, P and S were on average 6 to 7% larger than all-electron PySCF's, by up to 0.6 eV, and some metals' were off by as large a share or more. A small shift whose initial- and final-state parts nearly cancel can be off by a larger one. A member with unlike atoms of an element gives the sort that its note names. Unless the quantity names an element, that atom can be of another element from one member to the next, as the one that binds comes first. Outside metals each face has its own zero, its vacuum level, so a change of binding energy between faces includes that of their potentials, and spectra wouldn't show it as it stands. Members can differ in their site and coverage, and their own records have the known errors."], "members": [{"member": "H2O", "note": "1s of O in H2O, bonded to 2 H, and to Zr of the surface; counted from free H2O's O bonded to 2 H; its sort is unchecked against measurements", "r²SCAN": -1.7, "HSE06": -1.69, "PBEsol": -1.74}, {"member": "H2O2", "note": "1s of O in H2O2, bonded to H and O, and to Zr of the surface; counted from free H2O2's O bonded to H and O; its own record has a doubt; its sort is unchecked against measurements. Its energy was slow to settle, probably as electrons drifted into a level that the hole pulls down, so every functional's value may include some or all of that transfer.", "r²SCAN": -2.38, "HSE06": -2.33, "PBEsol": -2.42}, {"member": "O3", "note": "1s of O in O3, bonded to O, and to 2 Zr of the surface; counted from free O3's O bonded to O; its own record has a doubt; its sort is unchecked against measurements. Its energy was slow to settle, probably as electrons drifted into a level that the hole pulls down, so every functional's value may include some or all of that transfer.", "r²SCAN": -4.8, "HSE06": -4.64, "PBEsol": -4.78}, {"member": "N2O", "note": "1s of O in N2O, bonded to N, and to Zr of the surface; counted from free N2O's O bonded to N; its own record has a doubt; its sort is unchecked against measurements. Its energy was slow to settle, probably as electrons drifted into a level that the hole pulls down, so every functional's value may include some or all of that transfer.", "HSE06": -0.73, "PBEsol": -0.93}, {"member": "CO2", "note": "1s of O in CO2, bonded to C, and to Zr of the surface; counted from free CO2's O bonded to C; its sort is unchecked against measurements", "r²SCAN": -4.99, "HSE06": -4.95, "PBEsol": -4.9}]}, {"quantity": "shift from the substrate's own line, of a surface atom that the species has changed, in eV", "methods_and_checks": ["Plane-wave PAW DFT in VASP 6.6.1, as the difference of total energies with and without a core hole, corrected on a surface for the hole's periodic images. Each functional takes the same structure, which r²SCAN+rVV10 in our DFT code relaxed, mostly from a learned potential's proposal. Each element's binding energies are tied to one measured line, so the functionals' agreement on their size shows little, and it's their changes between members that test them. The runs have a frozen core, and on our test molecules r²SCAN's 2p shifts of Al, Si, P and S were on average 6 to 7% larger than all-electron PySCF's, by up to 0.6 eV, and some metals' were off by as large a share or more. A small shift whose initial- and final-state parts nearly cancel can be off by a larger one. A member with unlike atoms of an element gives the sort that its note names. Unless the quantity names an element, that atom can be of another element from one member to the next, as the one that binds comes first. Outside metals each face has its own zero, its vacuum level, so a change of binding energy between faces includes that of their potentials, and spectra wouldn't show it as it stands. Members can differ in their site and coverage, and their own records have the known errors."], "members": [{"member": "H2O", "note": "3d5/2 of surface Zr bonded to 6 O, and to O of the species; its sort is unchecked against measurements", "r²SCAN": 0.08, "HSE06": 0.09, "PBEsol": 0.07}, {"member": "H2O2", "note": "3d5/2 of surface Zr bonded to 6 O, and to O of the species; its sort is unchecked against measurements", "r²SCAN": 0.0, "HSE06": 0.04, "PBEsol": -0.02}, {"member": "O3", "note": "3d5/2 of surface Zr bonded to 6 O, and to O of the species; its sort is unchecked against measurements", "r²SCAN": -0.03, "HSE06": -0.02, "PBEsol": -0.04}, {"member": "N2O", "note": "3d5/2 of surface Zr bonded to 6 O, and to O of the species; its sort is unchecked against measurements", "r²SCAN": 0.22, "HSE06": 0.24, "PBEsol": 0.21}, {"member": "CO2", "note": "3d5/2 of surface Zr bonded to 6 O, and to O of the species; its sort is unchecked against measurements", "r²SCAN": 0.08, "HSE06": 0.1, "PBEsol": 0.07}], "agreement": {"margin": 0.1, "all methods": {"on_each_member's_sign": {"agree": 1, "disagree": 0, "too_close_to_tell": 4}, "on_each_pair's_order": {"agree": 6, "disagree": 0, "too_close_to_tell": 4}}, "HSE06 against r²SCAN": {"on_each_member's_sign": {"agree": 1, "disagree": 0, "too_close_to_tell": 4}, "on_each_pair's_order": {"agree": 6, "disagree": 0, "too_close_to_tell": 4}, "mean_difference": 0.02, "mean_absolute_difference_as_percent_of_the_mean_size": null, "mean_absolute_difference_in_changes_between_members_as_percent_of_their_mean_size": 12.1}, "PBEsol against r²SCAN": {"on_each_member's_sign": {"agree": 1, "disagree": 0, "too_close_to_tell": 4}, "on_each_pair's_order": {"agree": 6, "disagree": 0, "too_close_to_tell": 4}, "mean_difference": -0.012, "mean_absolute_difference_as_percent_of_the_mean_size": null, "mean_absolute_difference_in_changes_between_members_as_percent_of_their_mean_size": 3.4}}}]}